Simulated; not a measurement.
{"formula": "Y4N3", "space_group": "I4/mmm", "property": "optical response and colour of a metal", "method": {"name": "r²SCAN", "program": "dft", "known_error": "In our tests on 21 metals, its reflectance near 633 nm missed the measured one by 4 percentage points in the median, but by 19 to 28 in copper, TiN and AuAl₂, and in an earlier test by 38 in VN."}, "notes": ["The spectrum is that of independent particles, without local fields or spin–orbit coupling. The free electrons' damping isn't calculated, but taken as 0.1 eV. The transitions between bands are smeared by 0.1 eV, and their lifetimes, which would smooth peaks and dips, are left out.", "A reflectance is a flat surface's at normal incidence, and the colour is that of its mirror reflection in daylight. They and ε are means over polarisations. The film is free-standing and has that mean ε, and the sunlight is AM1.5G. The sphere is far smaller than the wavelength, and a value for a range is a mean over photon energy. The dip is the lowest clear local minimum from 390 to 750 nm, and its place is only rough.", "The lowest plasmon is taken as the first energy at which ε₁ rises through zero with an ε₂ under 2, or under 5 if that zero is sharp. The strongest peak of energy loss can lie far higher. Over 8 eV ε₁ often grazes zero, so the plasmon can be many eV wide, and another zero could have counted. Its energy hasn't been tested against measurement."], "structure": {"cell": {"a": 4.917, "c": 9.83}, "sites": [["Y", "4c", 0, 0.5, 0], ["Y", "4e", 0, 0, 0.2391], ["N", "2a", 0, 0, 0], ["N", "4d", 0, 0.5, 0.25]], "relaxed_in": "r²SCAN", "starting_structure": "a calculated one from the Alexandria database"}, "values": {"unscreened_plasma_energy_of_free_electrons_eV": 3.29, "least_unscreened_plasma_energy_over_polarisations_eV": 3.15, "polarisation_of_plasmon_and_onset": "none, as they are those of the mean ε", "lowest_plasmon_eV": 12.78, "interband_onset_eV": null, "reflectance_percent": {"450 nm": 28, "550 nm": 19, "633 nm": 23, "650 nm": 22}, "permittivity_at_633_nm": {"ε1": 2.9, "ε2": 4.8}, "dip_in_reflectance": {"wavelength_nm": 530, "reflectance_percent": 18}, "interband_ε2": {"0.5 eV": 16, "0.75 eV": 21, "1 eV": 15, "1.25 eV": 9.5, "1.5 eV": 4.7, "2 eV": 4.9, "3 eV": 5.7, "5 eV": 5.8}, "colour_CIELAB": {"L*": 53, "a*": 11, "b*": -10, "C*": 15}, "sunlight_absorbed_by_an_opaque_piece_percent": 62, "daylight_through_a_10_nm_film_percent": 65, "width_of_hyperbolic_range_eV": 0.0, "absorption_of_a_small_sphere_in_water_um2_per_um3": {"400 to 700 nm": 16, "700 to 1350 nm": 17}, "mean_interband_ε2_from_800_to_2500_nm": 14}, "ground_state": {"method": "r²SCAN", "program": "dft", "energy_above_hull_meV_per_atom": 69, "magnetic_order": "none"}, "notes_on_the_results": {"notes": ["The free electrons' plasma energy is 3.29 eV (3.4 across c and 3.2 along c). The mean ε₁ first rises through zero at 1.63 eV, but with an ε₂ of 4.5 that is too damped to count as a plasmon. With such a loss a zero counts only if its width is under a fifth of its energy, and this one's width is 0.74 eV. The lowest zero that is sharp, or has little loss, is the plasmon at 12.78 eV. By axis, the lowest plasmons are: none under 8 eV (a zero at 1.57 eV is too damped) across c and 1.70 eV along c.", "Up to 8 eV, the mean ε₂ of the transitions between bands has local peaks of 21 at 0.7 eV, 6.3 at 2.8 eV and 5.8 at 5.0 eV. It is already over 1 at 0.3 eV, the lowest energy that is looked at, so no onset is given. A clear window, in which it stays under 1 just above the plasmon, is looked for only where the plasmon lies under 5 eV.", "At 633 nm, depending on the polarisation, it reflects 25% across c and 18% along c, a contrast of 7 points.", "Between 0.5 and 5 eV, a small sphere of it in water absorbs with its most prominent peak at 1.52 eV, where its cross-section for each volume is 39 μm² per μm³ and ε is −3.4 + 2.2i for the polarisation that absorbs most. The sphere's plasmon needs ε₁ near −3.5 and a small ε₂.", "From 1.57 eV to 1.69 eV, ε₁ is negative for one polarisation and positive for another. But to count as hyperbolic it has to be larger in size than ε₂ in both, and no such range is 0.05 eV wide. Within that stretch it comes nearest at 1.67 eV, where ε is 0.96 + 5.5i across c and −0.42 + 2.1i along c."]}, "run_times": {"this_property": ["r²SCAN single point with independent-particle optics (7 atoms, 600 k-points, 56 empty bands): 17 min on 4 vCPUs (AMD EPYC)."]}}